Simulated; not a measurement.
{"formula": "EuPdSb", "space_group": "Pnma", "property": "electric field gradients and quadrupole couplings", "method": {"name": "r²SCAN", "program": "our DFT code", "known_error": "In our tests on 74 crystals, none a known magnet or with a U, 83 quadrupole couplings lay typically 10% from the measured ones, but small ones can be far off, and in four salts with nearly degenerate d orbitals Fe's Mössbauer splittings were mostly 1.6 to 3 times too large."}, "notes": ["The gradients are for atoms at rest. Vzz is the tensor's principal value of largest size. A coupling is the size of eQVzz/h, for the isotope's tabulated quadrupole moment Q (Stone, IAEA, INDC(NDS)-0833, 2021).", "Spin–orbit coupling is left out, which can move the gradients at and beside Eu and Sb. In our tests it moved some heavy elements' by next to nothing, and Bi's in Bi₂Se₃ by over half.", "The gradient at Pd is what is left of large parts that cancel. In our repeats of gradients over 0.3 × 10²¹ V/m² that passed our other checks, our DFT code's and VASP's sizes differed by over a quarter at 3 of 36 sites of Pd and 12 of 55 of Pt.", "We haven't compared a gradient at Eu with measurement, so the known error doesn't cover it.", "The gradients are those of the magnetic state, whose order, uneven filling of the orbitals or slight distortion can give a site a gradient or an asymmetry that the structure's symmetry forbids. Where it makes a site's atoms differ, the largest is given. An NQR line leaves out the hyperfine field of that order, which would split it.", "The remaining notes are on the crystal's structure and ground state.", "r²SCAN can make the volume of a compound of divalent Eu 5% too small.", "A non-collinear magnetic order, of which none was calculated, may be lower.", "r²SCAN puts europium's filled 4f states too high, which often closes a gap.", "r²SCAN can choose the wrong magnetic order in a metal."], "caution": "Some of these results are doubtful; see the notes after them.", "structure": {"cell": {"a": 7.625, "b": 4.701, "c": 7.959}, "sites": [["Eu", "4c", 0.0069, 0.25, 0.2031], ["Pd", "4c", 0.3144, 0.25, 0.9198], ["Sb", "4c", 0.198, 0.25, 0.5929]], "relaxed_in": "r²SCAN", "starting_structure": "a calculated one from the Materials Project"}, "values": {"sites": {"Eu": {"Vzz_1e21_V_per_m2": -2.0, "asymmetry": 0.91, "isotope": "151Eu", "quadrupole_coupling_size_MHz": 43.6, "highest_NQR_line_MHz": 11.7}, "Pd": {"Vzz_1e21_V_per_m2": 3.71, "asymmetry": 0.4, "isotope": "105Pd", "quadrupole_coupling_size_MHz": 59.2, "highest_NQR_line_MHz": 17.2}, "Sb": {"Vzz_1e21_V_per_m2": 9.18, "asymmetry": 0.37, "Vzz_axis": "at 70° to its shortest bond (to Pd)", "isotope": "121Sb", "quadrupole_coupling_size_MHz": 121, "highest_NQR_line_MHz": 35.2}}}, "ground_state": {"method": "r²SCAN", "program": "our DFT code", "energy_above_hull_meV_per_atom": 0, "magnetic_order": "antiferromagnetic"}, "notes_on_the_results": {"notes": ["By Löwdin's projections, Sb's p orbital along the axis of Vzz holds 1.16 electrons, and the two across it 1.23 each on average. These counts move charge from anions to cations, so they compare only between sites with like neighbours, and to about 0.03 electron. In our tests an imbalance of under 0.2 electron followed the gradient poorly.", "At Eu and Pd, a coarser mesh of k-points may change the gradient by up to a quarter, or by 0.04 × 10²¹ V/m² where it is small.", "Where the asymmetry is near 1, Vzz's sign and axis say little.", "The remaining notes are on the crystal's structure and ground state.", "Learned potentials relaxed some other structures of this formula and put them higher, and DFT didn't calculate them, so one may still be lower.", "Spin–orbit coupling takes the ground state's density of states at the Fermi level from 0.82 to 1.33 per eV per atom. So large a change may come from a sharp peak, and is then unreliable."]}, "run_times": {"this_property": ["Our DFT code, r²SCAN single point with electric field gradients, 2 runs (24 atoms, spin-polarised): 1.9 min (160 k-points) and 4.2 min (336 k-points) on 16 vCPUs (AMD EPYC).", "Our DFT code, r²SCAN single point (24 atoms, 192 k-points, spin-polarised): 2.5 min on 16 vCPUs (AMD EPYC).", "Together these used 2.3 vCPU-hours."]}}